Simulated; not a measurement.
{"formula": "Sc4MgRh3", "space_group": "P4/mmm", "property": "electric field gradients and quadrupole couplings", "method": {"name": "r²SCAN", "program": "dft", "known_error": "In our tests on 74 crystals, 83 quadrupole couplings of various elements lay typically 10% from the measured ones, and within 25% four times in five, though small ones can be far off."}, "notes": ["The gradients are for atoms at rest. Vzz is the tensor's principal value of largest size. A coupling is the size of eQVzz/h, for the isotope's tabulated quadrupole moment Q (Stone, IAEA, INDC(NDS)-0833, 2021). A site's number counts its element's sites in the structure's order."], "caution": "Some of these results are doubtful; see the notes after them.", "structure": {"cell": {"a": 4.602, "c": 6.686}, "sites": [["Sc", "4i", 0, 0.5, 0.2632], ["Mg", "1a", 0, 0, 0], ["Rh", "1b", 0, 0, 0.5], ["Rh", "1c", 0.5, 0.5, 0], ["Rh", "1d", 0.5, 0.5, 0.5]], "relaxed_in": "r²SCAN", "starting_structure": "a calculated one from the Alexandria database"}, "values": {"sites": {"Sc": {"Vzz_1e21_V_per_m2": 1.01, "asymmetry": 0.64, "Vzz_axis": "at right angles to c", "isotope": "45Sc", "quadrupole_coupling_size_MHz": 5.39, "highest_NQR_line_MHz": 1.1}, "Mg": {"Vzz_1e21_V_per_m2": 0.16, "asymmetry": 0.0, "isotope": "25Mg", "quadrupole_coupling_size_MHz": 0.767, "highest_NQR_line_MHz": 0.23}, "Rh1": {"Vzz_1e21_V_per_m2": -4.48, "asymmetry": 0.0}, "Rh2": {"Vzz_1e21_V_per_m2": 5.32, "asymmetry": 0.0}, "Rh3": {"Vzz_1e21_V_per_m2": -0.17, "asymmetry": 0.0}}}, "ground_state": {"method": "r²SCAN", "program": "dft", "energy_above_hull_meV_per_atom": 64, "magnetic_order": "none"}, "notes_on_the_results": {"notes": ["At Mg, Rh1, Rh2 and Rh3, a coarser mesh of k-points may change the gradient by up to a quarter, or by 0.04 × 10²¹ V/m² where it is small."]}, "run_times": {"this_property": ["r²SCAN single point with electric field gradients (8 atoms, 2,704 k-points): 15 s on 16 vCPUs (AMD EPYC).", "r²SCAN single point with electric field gradients (8 atoms, 1,372 k-points): 28 s on 4 vCPUs (AMD EPYC).", "Together these used 5.9 vCPU-minutes."]}}